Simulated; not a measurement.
{"series": "Al(N(CH3)2)(EtCp)* (EtCp is ethylcyclopentadienyl, C7H9), on the clean faces of conductors", "what_changes": "the face", "about": "These values are gathered from the members' own records, and the series may have further members that aren't given here. A pair of members is compared in the methods that have both. The methods disagree on it if two put it in opposite orders, each by more than any stated margin, and it's otherwise too close to tell if one is within that margin. Signs are counted likewise. A percentage is null where the mean size is within the margin. Agreement between methods doesn't show that they're right.", "quantities": [{"quantity": "the energy of Al(solid) + 9 CH4(g) + NH3(g) → Al(N(CH3)2)(EtCp)* + 12 H2(g), in eV", "methods_and_checks": ["Plane-wave PAW DFT. rev-vdW-DF2 made the structures and vibrations, from starts that learned potentials proposed, and r²SCAN+rVV10, optB88-vdW and RPBE are single points on those structures. optB88-vdW is close kin to rev-vdW-DF2, so their agreement shows little, and RPBE has no dispersion, so it binds large fragments too weakly. A star marks what is adsorbed. Each fragment is alone in its cell on a clean face, where a film that grows is crowded and rough. Energies are electronic, with no zero-point energy unless they say so. Against 9 binding energies of H, O and small molecules on Ru, Rh and Ir, derived from measurements, the mean absolute error was 0.33 eV (29% of the mean size) in rev-vdW-DF2, 0.49 (43%) in r²SCAN+rVV10, 0.33 (29%) in optB88-vdW and 0.29 (25%) in RPBE. In rev-vdW-DF2, all of them were too strong. RPBE's error is mostly that of NH₃ and two alkanes, which it binds too weakly or not at all. In rev-vdW-DF2, 7 differences between them of over 0.2 eV (0.61 on average) were 25% off, and 100% had the right sign. So rev-vdW-DF2 missed our pass mark (0.2 eV and 25%, with differences under 50% off and 85% right in sign). Trends between faces are barely tested. No measured case had a halogen, a precursor or a large ligand, or was on Mo or a compound. In all 26 whole reactions that were checked against tabulated enthalpies (of metal halides, carbonyls and RuO₄), all four methods put the way from the gaseous precursor to the film too far uphill, by a mean 1.6 to 1.9 eV a molecule (47% to 57% of the mean size). Their spread doesn't show this error, and how it's shared among the steps is unknown."], "members": [{"member": "CoAl(110)", "note": "It had the program's warning on its electronic state: unconfirmed nonmagnetic state. It has a ring that lies on the slab, and holds its Al by only one carbon, so it's well on the way to splitting.", "rev-vdW-DF2": 5.58, "r²SCAN+rVV10": 6.33, "optB88-vdW": 5.56, "RPBE": 8.98}, {"member": "IrAl(110)", "note": "It has a ring that lies on the slab, and holds its Al by only one carbon, so it's well on the way to splitting.", "rev-vdW-DF2": 5.35, "r²SCAN+rVV10": 6.01, "optB88-vdW": 5.36, "RPBE": 8.66}, {"member": "NiAl(100)", "note": "It has a ring that lies on the slab, and holds its Al by only one carbon, so it's well on the way to splitting.", "rev-vdW-DF2": 5.46, "r²SCAN+rVV10": 6.49, "optB88-vdW": 5.17, "RPBE": 9.0}, {"member": "NiAl(110)", "rev-vdW-DF2": 6.39, "r²SCAN+rVV10": 7.34, "optB88-vdW": 6.11, "RPBE": 9.47}, {"member": "Ni₂Al₃(10-11)", "rev-vdW-DF2": 6.35, "r²SCAN+rVV10": 7.42, "optB88-vdW": 6.06, "RPBE": 9.42}, {"member": "RuAl(100)", "rev-vdW-DF2": 6.79, "r²SCAN+rVV10": 7.92, "optB88-vdW": 6.5, "RPBE": 9.8}, {"member": "RuAl(110)", "note": "It has a ring that lies on the slab, and holds its Al by only one carbon, so it's well on the way to splitting. In DFT 1 of its 5 starts didn't stay whole, and the lowest of those became Al(N(CH3)2)* + (EtCp)*, so this minimum may be a high and short-lived one, whose energy is no guide to how strongly the face binds it.", "rev-vdW-DF2": 5.41, "r²SCAN+rVV10": 6.36, "optB88-vdW": 5.36, "RPBE": 9.32}], "agreement": {"margin": 0.05, "all methods but RPBE": {"on_each_member's_sign": {"agree": 7, "disagree": 0}, "on_each_pair's_order": {"agree": 15, "disagree": 3, "too_close_to_tell": 3}}, "all methods": {"on_each_member's_sign": {"agree": 7, "disagree": 0}, "on_each_pair's_order": {"agree": 15, "disagree": 4, "too_close_to_tell": 2}}, "r²SCAN+rVV10 against rev-vdW-DF2": {"on_each_member's_sign": {"agree": 7, "disagree": 0}, "on_each_pair's_order": {"agree": 17, "disagree": 1, "too_close_to_tell": 3}, "mean_difference": 0.934, "mean_absolute_difference_as_percent_of_the_mean_size": 15.8, "mean_absolute_difference_in_changes_between_members_as_percent_of_their_mean_size": 29.7}, "optB88-vdW against rev-vdW-DF2": {"on_each_member's_sign": {"agree": 7, "disagree": 0}, "on_each_pair's_order": {"agree": 17, "disagree": 1, "too_close_to_tell": 3}, "mean_difference": -0.173, "mean_absolute_difference_as_percent_of_the_mean_size": 3.0, "mean_absolute_difference_in_changes_between_members_as_percent_of_their_mean_size": 23.4}, "RPBE against rev-vdW-DF2": {"on_each_member's_sign": {"agree": 7, "disagree": 0}, "on_each_pair's_order": {"agree": 17, "disagree": 1, "too_close_to_tell": 3}, "mean_difference": 3.33, "mean_absolute_difference_as_percent_of_the_mean_size": 56.4, "mean_absolute_difference_in_changes_between_members_as_percent_of_their_mean_size": 55.2}}}]}